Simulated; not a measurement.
{"formula": "YMnO3", "space_group": "P2_1/m", "property": "relaxed structure and formation energy", "method": {"name": "r²SCAN+U (U = 1.7 eV on Mn)", "program": "dft", "known_error": "On oxides and halides with a U in our tests, it missed measured formation enthalpies by 0.03 eV per atom and volumes by 1% on average. Its competing phases and elements may have used any of our builds. Put on one zero, their energies agreed within 0.13 meV per atom in nine of ten, but about one magnetic run in fifty ended in another state."}, "notes": ["A learned potential took the relaxation's first steps, and DFT finished it. No distortion of lower symmetry was looked for, except any that an order of spins or orbitals brings, so the crystal may be unstable against one.", "The hull is built from a list of measured and predicted phases of these elements, in the same method. Most of those were relaxed by a learned potential and then loosely by DFT, which in a few left the potential's cell as it was.", "The energies of the metals with a U, and of O₂, F₂ and Cl₂, each have a shift that is fitted to measured formation enthalpies.", "A label such as O1 counts that element's sites, in the structure's order.", "The formation energy is relative to hcp Y (ferromagnetic in r²SCAN, unlike the real metal; the moments lower that metal by about 40 meV per Y atom), Mn's fitted energy and O₂'s fitted energy.", "In our tests on oxides, the gap in r²SCAN with a U missed measured ones by 0.5 eV on average, and was about as often too wide as too narrow.", "r²SCAN+U can choose the wrong magnetic order, or give one to a crystal that really has none."], "caution": "Some of these results are doubtful; see the notes after them.", "values": {"formation_energy_eV_per_atom": -3.006, "energy_above_hull_meV_per_atom": 41, "band_gap_eV": 2.12, "gap_is_direct": false, "least_direct_gap_eV": 2.24, "density_g_per_cm3": 5.02, "volume_Å3_per_atom": 12.7, "magnetic_order": "antiferromagnetic", "kind_of_order_is_decided_in_this_method": true, "net_moment_μB_per_formula_unit": 0.0, "dimensions_of_bonding": 3, "is_polar": false, "nearest_neighbours_Å": {"Mn–O": 1.89, "Y–O": 2.27}, "neighbours": {"Y": "7 O at 2.27 to 2.42 Å", "Mn": "5 O (1 at 1.89, 3 at 1.90 and 1 at 2.30 Å)", "O1": "1 Mn at 1.89 Å and 3 Y (1 at 2.30 and 2 at 2.34 Å)", "O2": "3 Mn (2 at 1.90 and 1 at 2.30 Å, the nearest two 156° apart) and 1 Y at 2.42 Å", "O3": "1 Mn at 1.90 Å and 3 Y (1 at 2.27 and 2 at 2.32 Å)"}, "shortest_distances_of_other_pairs_Å": {"Mn–Mn": 3.23, "Y–Mn": 3.25, "Y–Y": 3.54}, "lowest_mixture_of_other_formulas": [{"formula": "Y2O3", "space_group": "Ia-3", "share_of_atoms": 0.4, "formation_energy_eV_per_atom": -3.96, "structure_is_from": "the Materials Project"}, {"formula": "YMn2O5", "space_group": "Pbam", "share_of_atoms": 0.32, "formation_energy_eV_per_atom": -2.673, "structure_is_from": "the Materials Project"}, {"formula": "Mn3O4", "space_group": "I4_1/amd", "share_of_atoms": 0.28, "formation_energy_eV_per_atom": -2.061}], "energy_above_that_mixture_meV_per_atom": 11}, "measured": ["Measured on YMnO3 (hexagonal, P63cm): density 5.14 g/cm³ (single crystal).", "Measured on YMnO3 (hexagonal, P63cm): optical gap 1.28 eV (single crystal, 298 K, absorption edge).", "Measured on YMnO3 (P63cm): optical gap 1.35 eV (powder, absorption edge).", "Measured on YMnO3 (hexagonal, P63cm): saturation moment per atom 0.04 μB (in a saturating field, average per Mn over oxygen-deficient strained film on Al2O3 with coexisting ferromagnetic and antiferromagnetic regions, SQUID magnetometry).", "Measured on YMnO3 (P63cm): volume 12.41 Å³/atom (293 K, diffraction).", "Measured on YMnO3 (P63cm): volume 12.37 Å³/atom (180 K, diffraction).", "Measured on YMnO3 (P63cm): volume 12.49 Å³/atom (diffraction)."], "structure": {"cell": {"a": 5.792, "b": 3.716, "c": 6.079, "beta": 103.9}, "sites": [["Y", "2e", 0.0403, 0.25, 0.2543], ["Mn", "2e", 0.4932, 0.25, 0.716], ["O", "2e", 0.1579, 0.25, 0.6443], ["O", "2e", 0.4709, 0.25, 0.333], ["O", "2e", 0.8121, 0.25, 0.8939]], "relaxed_in": "r²SCAN+U (U = 1.7 eV on Mn)", "before_relaxation": {"source": "a calculated one from the Alexandria database", "space_group": "P2_1/m", "cell": {"a": 5.874, "b": 3.768, "c": 6.161, "beta": 104.15}, "sites": [["Y", "2e", 0.0403, 0.25, 0.2542], ["Mn", "2e", 0.4937, 0.25, 0.7143], ["O", "2e", 0.157, 0.25, 0.6447], ["O", "2e", 0.4666, 0.25, 0.3344], ["O", "2e", 0.8139, 0.25, 0.894]]}}, "notes_on_the_results": {"notes": ["Through its 7 O, Y shares edges with 6 Y and 3 Mn, and corners with 3 Mn. Through its 5 O, Mn shares edges with 3 Y and 2 Mn, and corners with 3 Y and 2 Mn (Mn–O–Mn 156°).", "The crystal lies 41 meV per atom above another structure of this formula, a measured one (COD 2011820) in space group P6_3cm. That structure has a formation energy of −3.046 eV per atom and 12.5 Å³ per atom, and is listed with 30 atoms in its primitive cell. On its own mesh of k-points, that structure's gap is 1.3 eV in r²SCAN+U (a full calculation may find another magnetic order, and a gap that differs by about 1 eV).", "Occupations of the d shells' natural orbitals, out of 1 for each spin, with U = 1.7 eV on Mn: Mn, majority 0.99 × 3, 0.97, 0.47 and minority 0.26, 0.11, 0.10, 0.09, 0.08.", "The electrons with a U may settle in several states, and this is the lowest that a search found in this cell.", "The band gap is indirect, from a point near k = (0.01, 0.22, 0.49) to the zone-boundary point k = (0.5, 0, 0). The least direct gap lies at the zone-boundary point k = (0.5, 0, 0). Here k is in the reciprocal axes of the conventional cell."]}, "run_times": {"relaxation_and_ground_state": ["The learned potential PET-OMat, first guess at the structure, which DFT may not use (10 atoms): 8 s on 4 vCPUs (AMD EPYC).", "r²SCAN+U single point, 18 runs (spin-polarised): from 10 s (10 atoms, 48 k-points, light settings) to 17 s (20 atoms, 24 k-points, light settings) on 4 vCPUs (AMD EPYC), summing to 4.0 min.", "r²SCAN+U single point, 4 runs (spin-polarised): from 9 s to 16 s (both of those: 10 atoms, 300 k-points) on 16 vCPUs, summing to 51 s.", "r²SCAN+U search for the lowest filling of the orbitals, 2 runs (10 atoms, 24 k-points, spin-polarised, light settings): 5 to 17 s each on 4 vCPUs (AMD EPYC).", "r²SCAN+U relaxation, 2 runs (10 atoms, spin-polarised, 5 steps): 9 s (72 k-points) and 21 s (300 k-points) on 16 vCPUs (AMD EPYC).", "r²SCAN+U single point with band energies, 3 runs (10 atoms, 300 k-points, spin-polarised): from 11 s (bands at 26 k-points) to 23 s (bands at 162 k-points) on 16 vCPUs, summing to 49 s.", "Together these used 53 vCPU-minutes."]}}